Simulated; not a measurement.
{"material": "amorphous Al₅₃Ge₃₆Sr₁₁ oxide", "nominal_atomic_percent": {"Al": 20.19, "Ge": 13.71, "O": 61.9, "Sr": 4.19}, "how_its_cells_were_made": "The learned potential PET-MAD-S 1.6 cooled 6 melts of about 99 atoms (starting temperature 3300 to 3700 K) at 72 to 81 K/ps, with its pressure corrected to DFT's, to 45% of their starting temperature, and then to 300 K in a few ps. VASP, in r²SCAN+rVV10 without spin, then relaxed each glass's atoms and volume at 0 K. Springs kept the hot anions from pairing. So fast a quench leaves more disorder than a real glass has, and the composition may really crystallise or unmix.", "cell": "Number 3 of 6. One cell's values scatter about the glass's.", "atoms_in_the_cell": {"Al": 20, "Ge": 14, "O": 62, "Sr": 4}, "structure": {"method": "A learned potential's quench, last relaxed in r²SCAN+rVV10 by our DFT code.", "cubic_cell_side_angstrom": 10.718, "positions_angstrom": {"Al": [[7.52, 5.02, 3.57], [0.68, 0.05, 0.8], [5.86, 10.25, 10.3], [5.09, 1.08, 5.09], [1.37, 4.09, 9.73], [6.22, 0.2, 7.89], [5.51, 4.27, 5.84], [10.42, 0.59, 5.59], [1.39, 2.11, 7.73], [4.42, 2.82, 3.21], [2.63, 10.64, 3.52], [4.6, 8.26, 7.99], [10.4, 9.54, 3.59], [8.36, 6.48, 7.84], [8.31, 1.61, 3.95], [7.94, 5.27, 0.13], [6.75, 7.89, 1.93], [8.5, 8.24, 10.13], [3.09, 6.2, 10.11], [5.11, 5.33, 1.48]], "Ge": [[0.08, 6.62, 0.44], [2.82, 10.46, 9.26], [7.21, 2.92, 1.66], [0.08, 5.22, 2.78], [2.6, 4.72, 7.04], [8.85, 7.05, 4.68], [7.3, 9.73, 4.12], [8.75, 10.58, 1.25], [3.11, 5.42, 4.04], [8.66, 9.35, 6.97], [5.68, 5.5, 8.62], [4.35, 8.39, 4.78], [4.03, 8.48, 1.32], [1.55, 2.69, 1.93]], "O": [[3.09, 7.83, 0.05], [9.91, 0.89, 0.32], [0.96, 6.55, 1.98], [10.27, 7.92, 4.16], [5.73, 8.9, 3.79], [9.04, 10.55, 4.21], [0.92, 10.57, 4.35], [1.62, 0.93, 2.04], [7.89, 9.87, 10.57], [2.9, 4.42, 8.78], [10.32, 9.78, 1.87], [8.04, 3.35, 0.21], [5.43, 4.07, 7.62], [9.4, 5.34, 3.92], [1.26, 5.83, 10.08], [5.11, 7.07, 1.89], [1.35, 10.18, 10.09], [4.76, 7.83, 6.33], [1.84, 2.96, 0.24], [7.9, 0.13, 7.35], [6.37, 1.06, 9.43], [6.91, 5.01, 5.2], [7.57, 7.18, 0.46], [4.56, 4.8, 3.19], [1.99, 3.18, 6.46], [7.56, 6.9, 3.42], [0.34, 3.28, 8.63], [3.82, 5.03, 5.72], [4.0, 1.07, 3.67], [6.65, 6.59, 7.73], [4.27, 6.63, 8.77], [7.93, 1.19, 2.11], [6.76, 0.67, 4.48], [10.19, 8.06, 10.49], [1.36, 5.2, 4.15], [9.2, 6.45, 6.31], [1.45, 5.96, 6.92], [3.07, 9.15, 8.12], [10.23, 9.59, 6.37], [8.61, 8.22, 8.32], [3.24, 9.71, 4.98], [5.19, 2.84, 4.88], [5.1, 0.56, 6.7], [3.72, 5.04, 0.51], [0.06, 3.48, 2.41], [2.72, 1.36, 8.54], [5.45, 2.66, 1.7], [8.75, 5.57, 9.24], [2.97, 9.37, 2.32], [5.82, 9.34, 8.7], [9.58, 2.08, 5.04], [6.87, 4.94, 1.85], [9.61, 5.47, 1.09], [5.64, 9.22, 1.01], [7.75, 3.21, 3.35], [0.13, 1.16, 7.15], [3.24, 7.18, 4.09], [7.8, 8.61, 5.52], [4.12, 0.03, 10.39], [7.83, 9.29, 2.45], [2.74, 3.26, 3.01], [6.13, 5.05, 10.23]], "Sr": [[8.97, 1.91, 9.09], [4.43, 2.65, 9.97], [10.44, 4.2, 5.97], [1.53, 8.26, 6.24]]}}, "density": {"method": "The volume that VASP's r²SCAN+rVV10 gave after the learned potential's quench.", "known_error": "It was 4% from the measured density (root mean square) in 45 oxide glasses and dense films.", "g_per_cm3": 3.91}, "thermal_conductivity": {"method": "Calculated by the harmonic theory of Allen and Feldman, in r²SCAN+rVV10 without spin, by our plane-wave PAW DFT code. That relaxed the cell's atoms again at its volume, to 0.003 eV/Å, and found its force constants by perturbation theory, at 500 eV and Γ. They were interpolated to 4×4×4 wavevectors, with the long-ranged forces of the Born charges. A mode's diffusivity sums its couplings to the others by the heat flux, and we gave that sum's delta function a Gaussian's standard deviation of 1.3 meV, which is four spacings of the lower half of the modes. The modes have Bose–Einstein statistics, and the structure is frozen at every temperature. Anharmonicity, the long free paths of sound waves, any electrons' heat and a film's interfaces are left out.", "known_error": "It usually reads low, and it failed its check on films. For about 55 bulk oxide glasses at room temperature, it gave a median 0.8 of the measured value, and 0.65 to 1.1 for eight in ten. About a quarter of those were measured as diffusivities, which we multiplied by our own heat capacities. For 19 oxide and nitride films the median was 0.8 too, but that range was 0.5 to 1.6, and it predicted the changes between one laboratory's films no better than assuming none. In–Zn and In–Ga–Zn oxides read 0.45 to 0.75, and no oxide of Hf or Zr could be checked. Other temperatures are nearly unchecked, and the cold values can be much lower still, as Si₃N₄'s was at 100 K.", "at_300_k_w_per_m_k": 0.858, "along_x_y_and_z_at_300_k_w_per_m_k": [0.805, 0.852, 0.915], "by_temperature_w_per_m_k": {"100 K": 0.425, "150 K": 0.593, "200 K": 0.711, "250 K": 0.796, "300 K": 0.858, "400 K": 0.937, "500 K": 0.984, "600 K": 1.01}}, "dielectric_response": {"method": "Perturbation theory in r²SCAN+rVV10 by our DFT code, on a shifted 2×2×2 mesh, with the ions' part from the harmonic modes at Γ. One soft mode can dominate that part in a cell.", "known_error": "These weren't themselves checked against measurements. In 356 oxide cells both constants were a median 2% above those of a method in VASP, whose static constant erred by about 25% against measured oxides. That one was 1.6 to 1.8 times too high for five of nine films with much La or Zr, and only 0.4 to 0.6 of the four highest measured constants, those of Nb₂O₅, SrTa₂O₆, LaLuO₃ and a bismuth borate.", "electronic_dielectric_constant": 2.96, "static_dielectric_constant": 9.35, "mean_born_charges_e": {"Al": 2.78, "Ge": 3.33, "O": -1.81, "Sr": 2.52}}, "run_times": ["r²SCAN+rVV10 relaxation, perturbation theory with a field and Allen–Feldman sums in our DFT code (100 atoms): 394 s on 16 vCPUs (AMD EPYC)."]}